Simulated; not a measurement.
{"formula": "K2SnBi", "space_group": "Pbcm", "property": "plasma frequency and Fermi velocity", "method": {"name": "r²SCAN+rVV10", "program": "The DFT code and BoltzTraP2 26.3.1", "known_error": "In our tests on 28 metals, its plasma frequencies missed the measured ones by 13% in the median and were mostly too high, most of all in the magnets Fe and FeSn, at 1.7 and 2.6 times the measured."}, "notes": ["BoltzTraP2 interpolated the bands from 8379 irreducible k-points. The sums over the Fermi surface are at 300 K, without spin–orbit coupling. The plasma frequency is Drude's, unscreened. All electrons are taken to have one mean free path λ, which isn't calculated. Correlations that make electrons heavier are left out."], "caution": "Some of these results are doubtful; see the notes after them.", "structure": {"cell": {"a": 6.767, "b": 13.329, "c": 6.454}, "sites": [["K", "4d", 0.1122, 0.1666, 0.25], ["K", "4d", 0.3404, 0.4907, 0.25], ["Sn", "4c", 0.5906, 0.25, 0], ["Bi", "4d", 0.159, 0.8951, 0.25]], "relaxed_in": "r²SCAN+rVV10", "starting_structure": "a calculated one from the Materials Project"}, "values": {"plasma_frequency_eV": 2.17, "rms_fermi_velocity_1e5_m_per_s": 5.9, "resistivity_times_mean_free_path_1e-16_ohm_m2": 82.1, "lowest_plasma_frequency_eV": 0.59, "highest_plasma_frequency_eV": 3.65, "resistivity_times_mean_free_path_along_best_axis_1e-16_ohm_m2": 32.9, "resistivity_times_mean_free_path_along_worst_axis_1e-16_ohm_m2": 386}, "ground_state": {"method": "r²SCAN+rVV10", "program": "dft", "energy_above_hull_meV_per_atom": 0, "magnetic_order": "none"}, "notes_on_the_results": {"notes": ["The plasma frequency is 3.65 eV along c, 0.60 along b and 0.59 along a, with a root mean square of 2.17. On their own k-mesh, these sums have 0.19 states per eV and atom at the Fermi level.", "The resistivity times λ is 32.9 × 10⁻¹⁶ Ω m² along c, 280 along b and 386 along a, with a harmonic mean of 82.1.", "Its free electrons move almost only along one direction. Such a metal often opens a gap by a Peierls distortion, which needs a larger cell or less symmetry than the relaxation allows."]}, "run_times": {"this_property": ["r²SCAN+rVV10 single point with band energies, 18 runs (16 atoms, 72 k-points): from 13 s (bands at 36 k-points) to 3.1 min (bands at 1,676 k-points) on 16 vCPUs (AMD EPYC), summing to 28 min.", "BoltzTraP2, band interpolation and Boltzmann transport, 6 runs (16 atoms, 6 bands): from 2 s (36 irreducible k-points) to 71 s (3,045 irreducible k-points) on 4 vCPUs (AMD EPYC), summing to 92 s.", "BoltzTraP2, band interpolation and Boltzmann transport (16 atoms, 6 bands, 8,379 irreducible k-points): 4.0 min on 32 vCPUs (Intel Xeon).", "Together these used 9.7 vCPU-hours."]}}